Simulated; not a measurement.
{"formula": "TmFe2Ge2", "space_group": "I4/mmm", "property": "electric field gradients and quadrupole couplings", "method": {"name": "r²SCAN", "program": "our DFT code", "known_error": "In our tests on 74 crystals, none a known magnet or with a U, 83 quadrupole couplings lay typically 10% from the measured ones, but small ones can be far off, and in four salts with nearly degenerate d orbitals Fe's Mössbauer splittings were mostly 1.6 to 3 times too large."}, "notes": ["The gradients are for atoms at rest. Vzz is the tensor's principal value of largest size. A coupling is the size of eQVzz/h, for the isotope's tabulated quadrupole moment Q (Stone, IAEA, INDC(NDS)-0833, 2021).", "The gradients are those of the magnetic state, whose order, uneven filling of the orbitals or slight distortion can give a site a gradient or an asymmetry that the structure's symmetry forbids. Where it makes a site's atoms differ, the largest is given. An NQR line leaves out the hyperfine field of that order, which would split it.", "In our tests on five metals of lanthanides with 4f in the core, each relaxed in both codes, our DFT code's and VASP's gradients at atoms other than the lanthanide and Pt differed by up to a quarter, and small ones and their asymmetries by more.", "Any hyperfine field from the 4f moments of Tm is left out.", "The remaining notes are on the crystal's structure and ground state.", "Tm is calculated as trivalent, with its 4f electrons held in the core, so their moment and levels are left out. Its PAW file is pslibrary's, regenerated with an added f projector that was set by agreement with VASP.", "r²SCAN can give a metal moments that are too large, or that the real one lacks, and can choose the wrong order."], "caution": "Some of these results are doubtful; see the notes after them.", "values": {"sites": {"Tm": {"Vzz_1e21_V_per_m2": null}, "Fe": {"Vzz_1e21_V_per_m2": 0.01}, "Ge": {"Vzz_1e21_V_per_m2": 5.93, "asymmetry": 0.0, "Vzz_axis": "along c (towards a neighbouring Ge)", "isotope": "73Ge", "quadrupole_coupling_size_MHz": 28.1, "highest_NQR_line_MHz": 4.69}}}, "structure": {"cell": {"a": 3.876, "c": 10.846}, "sites": [["Tm", "2a", 0, 0, 0], ["Fe", "4d", 0, 0.5, 0.25], ["Ge", "4e", 0, 0, 0.3871]], "relaxed_in": "r²SCAN", "starting_structure": "a calculated one from the Materials Project"}, "ground_state": {"method": "r²SCAN", "program": "our DFT code", "energy_above_hull_meV_per_atom": 0, "magnetic_order_without_4f_moments": "ferromagnetic"}, "notes_on_the_results": {"notes": ["In 10²¹ V/m², Vzz comes out as −2.4 (asymmetry 0.00) at Tm. That isn't given as a value, since the 4f electrons are frozen as a round shell, which leaves out their own gradient.", "By Löwdin's projections, Ge's p orbital along the axis of Vzz holds 1.00 electrons, and the two across it 1.16 each on average. These counts move charge from anions to cations, so they compare only between sites with like neighbours, and to about 0.03 electron. In our tests an imbalance of under 0.2 electron followed the gradient poorly.", "At Fe, a coarser mesh of k-points may change the gradient by up to a quarter, or by 0.04 × 10²¹ V/m² where it is small.", "At Fe the asymmetry comes out as 0.00. Only Vzz is given as a value, and it shows only that the gradient is near zero, since in a metal so small a one may be mostly the k-mesh's noise."]}, "run_times": {"this_property": ["Our DFT code, r²SCAN single point with electric field gradients (5 atoms, 5,400 k-points, spin-polarised): 35 s on 16 vCPUs (AMD EPYC).", "Our DFT code, r²SCAN single point with electric field gradients (5 atoms, 2,304 k-points, spin-polarised): 53 s on 4 vCPUs (AMD EPYC).", "Our DFT code, r²SCAN single point (5 atoms, 1,568 k-points, spin-polarised): 48 s on 4 vCPUs (AMD EPYC).", "Together these used 16 vCPU-minutes."]}}